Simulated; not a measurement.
{"formula": "C12H15ClN2OS", "space_group": "P-1", "property": "Bader charges", "method": {"name": "r²SCAN+rVV10, with Bader's analysis of the density", "program": "our DFT code", "known_error": "In our tests on over 100 crystals, our DFT code's and VASP's mean charges of an element differed by 0.01 e in the median, and by about 0.3 e at most, in perchlorates, where our DFT code's match a calculation with all the electrons."}, "notes": ["Sites are numbered by element in the order of the structure's list, and are given only where an element's atoms differ by 0.05 e or more.", "A Bader charge is not an oxidation state: in a salt it's usually smaller, and in an alloy it also counts how the atoms share the space.", "Our own script averages the atoms' charges, and gives any maximum of the density on a bond between two like atoms of a non-metal or metalloid to those atoms.", "The remaining notes are on the crystal's structure and ground state.", "In a crystal of molecules, the gap in r²SCAN+rVV10 was typically 35 to 45% narrower than by G₀W₀ in our tests."], "structure": {"cell": {"a": 6.119, "b": 10.748, "c": 11.094, "alpha": 111.79, "beta": 98.16, "gamma": 101.17}, "sites": [["C", "2i", 0.0157, 0.0079, 0.3159], ["C", "2i", 0.0322, 0.4265, 0.3479], ["C", "2i", 0.1102, 0.8333, 0.1079], ["C", "2i", 0.0796, 0.3215, 0.3829], ["C", "2i", 0.0972, 0.7901, 0.6301], ["C", "2i", 0.1786, 0.8179, 0.2396], ["C", "2i", 0.1156, 0.2742, 0.9762], ["C", "2i", 0.1942, 0.5797, 0.6984], ["C", "2i", 0.295, 0.8249, 0.0294], ["C", "2i", 0.3239, 0.7931, 0.6759], ["C", "2i", 0.3727, 0.688, 0.7099], ["C", "2i", 0.4911, 0.8341, 0.3982], ["H", "2i", 0.0548, 0.8879, 0.4204], ["H", "2i", 0.1258, 0.7079, 0.2223], ["H", "2i", 0.1694, 0.5134, 0.3588], ["H", "2i", 0.09, 0.3788, 1.0101], ["H", "2i", 0.2381, 0.8391, 0.9389], ["H", "2i", 0.1753, 0.2559, 0.0639], ["H", "2i", 0.255, 0.3255, 0.4216], ["H", "2i", 0.3256, 0.7219, -0.0002], ["H", "2i", 0.2478, 0.2696, 0.9194], ["H", "2i", 0.3228, 0.1319, 0.5741], ["H", "2i", 0.456, 0.9027, 0.0876], ["H", "2i", 0.424, 0.8865, 0.4841], ["H", "2i", 0.4355, 0.7214, 0.3686], ["H", "2i", 0.461, 0.8809, 0.6885], ["H", "2i", 0.4519, 0.3076, 0.2516], ["O", "2i", 0.4183, 0.8677, 0.2894], ["N", "2i", 0.0501, 0.898, 0.5972], ["N", "2i", 0.0553, 0.8935, 0.3296], ["S", "2i", 0.0628, 1.0088, 0.1625], ["Cl", "2i", 0.2577, 0.4496, 0.7436]], "relaxed_in": "r²SCAN+rVV10", "starting_structure": "a measured one from the Crystallography Open Database"}, "values": {"mean_charges_e": {"C": 0.24, "H": 0.07, "O": -1.12, "N": -1.32, "S": 0.04, "Cl": -0.28}, "charges_of_unlike_sites_e": {"C1": 1.16, "C2": 0.01, "C3": -0.01, "C4": -0.03, "C5": 0.4, "C6": 0.92, "C7": -0.01, "C8": 0.03, "C9": -0.01, "C10": -0.03, "C11": 0.0, "C12": 0.47, "H1": 0.5, "H2": 0.05, "H3": 0.06, "H4": 0.01, "H5": 0.03, "H6": 0.02, "H7": 0.06, "H8": 0.02, "H9": 0.03, "H10": 0.06, "H11": 0.05, "H12": 0.03, "H13": 0.01, "H14": 0.09, "H15": 0.07, "N1": -1.35, "N2": -1.29}, "mean_basin_volumes_Å3": {"C": 9.2, "H": 6.6, "O": 13.7, "N": 13.8, "S": 25.4, "Cl": 32.0}}, "ground_state": {"method": "r²SCAN+rVV10", "program": "our DFT code", "energy_above_hull_meV_per_atom": 219, "magnetic_order": "none"}, "notes_on_the_results": {"notes": ["The basins leave out 5% of the cell, where the density is under 0.001 electrons per bohr³."]}, "run_times": {"this_property": ["Our DFT code, r²SCAN+rVV10 single point with Bader charges (64 atoms, 72 k-points): 31 s on 16 vCPUs (AMD EPYC)."]}}